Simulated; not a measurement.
{"fragment": "cyclo[C(CH)CHCHCHCH]", "formula": "C6H5", "face": "Ir(100)", "about": "Part of a network of reactions for the thermal atomic layer deposition of Ir on itself. The slab was cut from the crystal at rev-vdW-DF2's lattice (a = 3.859 Å), and is 7.7 Å thick, with its lowest 60% of atoms held. In rev-vdW-DF2 its surface energy is 22% above that of the lowest face that was tried, (111). In rev-vdW-DF2's tests of this slab with Cl, CO and an adatom, a finer k-mesh than the energies' moved an energy of adsorption by up to 0.009 eV (0.5%), a wider cell (where the site was the same) by 0.02 eV (0.9%), and more held layers by 0.06 eV (3.3%), where the percentages are of those energies' mean size. This face is as it was cut. A real clean Ir(100) takes on a denser, nearly hexagonal top layer, which many adsorbates undo, and which wasn't calculated.", "method": "Plane-wave PAW DFT. rev-vdW-DF2 made the structures and vibrations, from starts that learned potentials proposed, and r²SCAN+rVV10, optB88-vdW and RPBE are single points on those structures. optB88-vdW is close kin to rev-vdW-DF2, so their agreement shows little, and RPBE has no dispersion, so it binds large fragments too weakly. A star marks what is adsorbed. Each fragment is alone in its cell on a clean face, where a film that grows is crowded and rough. Energies are electronic, with no zero-point energy unless they say so. The slab is Ir80, with its lowest 48 atoms held, in a cell of 1.19 nm² by 22.5 Å, with a dipole correction. Its k-mesh is 2×2 shifted for structures and 3×3 shifted for energies, which are extrapolated from a Gaussian smearing of 0.2 eV. Each energy had a search for lower electronic states. rev-vdW-DF2's also tested for a magnet, and the other methods have spin only where it found one. Free molecules and solids were relaxed in rev-vdW-DF2 too, in cells and meshes of their own, and each method has one cutoff for them and the slab. Atoms count as bonded within 1.22 times the sum of their covalent radii plus 0.1 Å, and hollows of different stacking aren't told apart. Wavenumbers are with the slab held still, so by the reduced mass the stretch of a bond to one of its atoms is too low, by up to about half where that atom is much the lighter.", "search": "The learned potential PET-MAD relaxed 112 starts, which were made by docking it at random sites. It then tried 96 changes to the lowest. Another learned potential relaxed 144 more starts. DFT relaxed 2 of the proposed structures.", "known_errors": ["Against 9 binding energies of H, O and small molecules on Ru, Rh and Ir, derived from measurements, the mean absolute error was 0.33 eV (29% of the mean size) in rev-vdW-DF2, 0.49 (43%) in r²SCAN+rVV10, 0.33 (29%) in optB88-vdW and 0.29 (25%) in RPBE. In rev-vdW-DF2, all of them were too strong. RPBE's error is mostly that of NH₃ and two alkanes, which it binds too weakly or not at all. In rev-vdW-DF2, 7 differences between them of over 0.2 eV (0.61 on average) were 25% off, and 100% had the right sign. So rev-vdW-DF2 missed our pass mark (0.2 eV and 25%, with differences under 50% off and 85% right in sign). Trends between faces are barely tested. No measured case had a halogen, a precursor or a large ligand, or was on Mo or a compound.", "A random 75 early fragments were searched again, about three times as hard and from another seed. In rev-vdW-DF2 that found a state over 0.1 eV lower (3% of a mean formation energy) in 6 of them, by at most 0.8 eV. The larger ones among them had had about 50 to 65 starts on PET-MAD, where later ones have 112."], "first_starts_that_became_something_else_on_PET-MAD": {"cyclo[C(CH)CCHCHCH]* + H*": 8, "cyclo[C(C)CHCHCHCH]* + H*": 8, "cyclo[CCHCCHCHCH]* + H*": 1, "cyclo[CCHCHCHCH]* + C* + H*": 1, "others": 1}, "formation_energy_eV": {"reaction": "6 CH4(g) → cyclo[C(CH)CHCHCHCH]* + 9.5 H2(g)", "rev-vdW-DF2": 4.24, "r²SCAN+rVV10": 4.78, "optB88-vdW": 4.45, "RPBE": 6.55, "range": "2.31 eV, 46% of their mean size (0.54 eV without RPBE)", "signs": "agree"}, "in_rev-vdW-DF2": {"bonded": "C to 2 Ir (×2); C to 1 Ir (×4)", "bonds_to_the_slab_Å": {"C1–Ir(s)": [2.12, 2.12], "C3–Ir(s)": [2.41, 2.41], "C4–Ir(s)": [2.09], "C6–Ir(s)": [2.23], "C8–Ir(s)": [2.23], "C10–Ir(s)": [2.08]}, "own_bonds_Å": {"C1–C3": 1.51, "C3–C4": 1.48, "C4–C6": 1.5, "C6–C8": 1.5, "C3–C10": 1.48, "C8–C10": 1.5}, "bader_charge_e": -0.38, "bader_charges_e": {"C1": -0.24, "C3": -0.1, "C4": -0.1, "C6": -0.09, "C8": -0.09, "C10": -0.1}, "work_function_eV": {"clean": 5.81, "with_it": 4.88}, "d_band_centre_of_the_bonded_atoms_when_clean_eV": -2.02, "largest_move_of_a_slab_atom_Å": 0.12, "wavenumbers_cm-1": "155 174 227 359 391 458 472 542 608 615 641 685 723 795 802 818 870 892 895 927 1003 1069 1098 1122 1203 1210 1240 1281 2950 3012 3023 3056 3057", "poses_and_their_eV_above_it_on_the_structures_mesh": [["C to 2 Ir (×2); C to 1 Ir (×4)", 0.0], ["C to 2 Ir; C to 1 Ir (×5)", 0.36]], "structure_Å": "C1 0.00 0.00 1.60; H2 0.00 -0.63 2.51; C3 0.00 1.50 1.84; C4 1.19 2.36 2.01; H5 2.06 2.02 2.57; C6 0.75 3.80 2.04; H7 1.25 4.47 2.74; C8 -0.75 3.80 2.04; H9 -1.25 4.47 2.74; C10 -1.19 2.36 2.01; H11 -2.06 2.02 2.57; Ir(s) -1.34 -0.70 0.11; Ir(s) 1.34 -0.70 0.11; Ir(s) -1.44 2.01 -0.03; Ir(s) 1.44 2.01 -0.03; Ir(s) 1.35 4.68 0.08; Ir(s) -1.35 4.68 0.08"}, "run_times": ["a search for a fragment's poses with the learned potential PET-MAD (91 atoms): 685 s on 16 vCPUs (Intel Xeon).", "relaxations with a learned potential, and not DFT (91 atoms): 24 s on one shared H100.", "rev-vdW-DF2 relaxation of a slab, 3 runs (80 to 91 atoms): 58 to 138 s each on 16 vCPUs (AMD EPYC, Intel Xeon).", "rev-vdW-DF2 single point on a slab, with a search for lower electronic states, 3 runs (80 to 91 atoms): 42 to 683 s each on 16 vCPUs (AMD EPYC, Intel Xeon).", "r²SCAN+rVV10 single point on a slab, with a search for lower electronic states, 2 runs (80 to 91 atoms): 160 to 184 s each on 16 vCPUs (AMD EPYC).", "optB88-vdW single point on a slab, with a search for lower electronic states, 2 runs (80 to 91 atoms): 99 to 107 s each on 16 vCPUs (Intel Xeon).", "RPBE single point on a slab, with a search for lower electronic states, 2 runs (80 to 91 atoms): 59 to 84 s each on 16 vCPUs (Intel Xeon).", "rev-vdW-DF2 force constants of an adsorbate by finite differences in the DFT code, 2 runs (91 atoms): 701 to 796 s each on 16 vCPUs (Intel Xeon)."]}